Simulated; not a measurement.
{"formula": "Sr3AlP3", "space_group": "Cmce", "property": "lattice thermal conductivity", "of": {"temperature_K": 300}, "method": {"name": "the phonons' Boltzmann equation with three-phonon, four-phonon and isotope scattering, and wave-like tunnelling between branches, on forces from r²SCAN+rVV10", "program": "The DFT code, phono3py 4.13 and FourPhonon 1.3, with our own scripts for the force constants", "known_error": "In our test of r²SCAN near 300 K on 44 crystals that are bonded in three dimensions, it lay typically 13% above single crystals' measured values and 50% above polycrystals', and one in ten was off by a factor of 2."}, "notes": ["The crystal is taken as perfectly ordered, and any mixing of its elements on one kind of site, as in a solid solution, would usually lower the conductivity, and greatly if their masses differ widely.", "The conductivity is a mean over directions, for the perfect lattice as it is at 0 K, whether or not that survives to this temperature.", "The force constants were fitted to the forces in 50 randomly displaced supercells, with Born charges found by perturbation theory with r²SCAN.", "The strongest bonds set the cubic forces' share, which says little of a loosely held atom.", "The carriers' medians are weighted by the heat that each mode carries, and that of the free path needn't be the product of the other two. These medians follow whichever modes still carry the heat, so more scattering can raise them.", "Branches are counted from the lowest at each wavevector.", "The phonons' mesh has 210 wavevectors, and a listed mode's share of the heat is that of all its equivalent wavevectors together. The modes nearest Γ also stand for the longer waves that the mesh misses, so their shares, and those of the lowest frequencies, depend on the mesh.", "Tunnelling between branches is in the conductivity, and is left out of the shares of the heat and of the medians.", "An element's sites are numbered in the order in which the structure lists them.", "Wavevectors q are in the reciprocal axes of the conventional cell.", "The remaining notes are on the crystal's structure and ground state.", "The gap in r²SCAN+rVV10 is typically 20 to 30% too narrow, by our tests."], "caution": "The crystal's structure or ground state is in some doubt; see the notes after the results.", "structure": {"cell": {"a": 18.642, "b": 6.435, "c": 12.372}, "sites": [["Sr", "8f", 0, 0.1688, 0.1529], ["Sr", "16g", 0.1772, 0.1848, 0.8684], ["Al", "8d", 0.4159, 0, 0], ["P", "8f", 0, 0.2075, 0.4003], ["P", "16g", 0.1576, 0.2004, 0.6189]], "relaxed_in": "r²SCAN+rVV10", "starting_structure": "a calculated one from the Alexandria database"}, "values": {"conductivity_W_per_m_K": 2.6, "conductivity_by_axis_W_per_m_K": {"a": 2.4, "b": 2.4, "c": 2.9}, "isotopically_pure_conductivity_W_per_m_K": 2.6, "conductivity_in_100_nm_grains_W_per_m_K": 1.5, "conductivity_by_axis_within_one_100_nm_grain_W_per_m_K": {"a": 1.5, "b": 1.5, "c": 1.6}, "frequency_below_which_heat_is_carried_in_100_nm_grains_cm-1": {"50%": 47, "90%": 120}, "percent_of_heat_by_the_lowest_three_branches_in_100_nm_grains": 62, "lattice_thermal_diffusivity_mm2_per_s": 1.8, "isochoric_heat_capacity_MJ_per_m3_K": 1.44, "heat_carriers": {"median_free_path_nm": 58, "median_speed_km_per_s": 2.6, "median_lifetime_ps": 20, "percent_of_heat_capacity_that_carries_half_the_heat": 0.37}, "frequency_below_which_heat_is_carried_cm-1": {"50%": 38, "90%": 90}, "percent_of_heat_by_frequency_cm-1": {"0 to 20": 14, "20 to 40": 41, "40 to 60": 23, "60 to 80": 9, "80 to 100": 3, "100 to 120": 3, "120 to 140": 2, "over 140": 4}, "percent_of_heat_by_branch": {"1": 25, "2": 29, "3": 21, "4": 4, "5": 5, "6": 2, "7 to 84": 14}, "modes_that_carry_the_most_heat": [{"branch": 2, "at": "q = (0, 0, 1/5)", "equivalent_wavevectors": 2, "frequency_cm-1": 16, "speed_km_per_s": 3.0, "lifetime_ps": 190, "percent_of_heat": 5.6}, {"branch": 2, "at": "q = (0, 1/7, 0)", "equivalent_wavevectors": 2, "frequency_cm-1": 22, "speed_km_per_s": 2.9, "lifetime_ps": 110, "percent_of_heat": 4.8}, {"branch": 3, "at": "q = (0, 1/7, 1/5)", "equivalent_wavevectors": 4, "frequency_cm-1": 47, "speed_km_per_s": 4.9, "lifetime_ps": 21, "percent_of_heat": 3.9}, {"branch": 1, "at": "q = (0, 0, 1/5)", "equivalent_wavevectors": 2, "frequency_cm-1": 14, "speed_km_per_s": 2.6, "lifetime_ps": 160, "percent_of_heat": 3.5}, {"branch": 3, "at": "q = (1/3, 0, 1/5)", "equivalent_wavevectors": 4, "frequency_cm-1": 40, "speed_km_per_s": 4.7, "lifetime_ps": 23, "percent_of_heat": 3.4}, {"branch": 2, "at": "q = (1/3, 1/7, 0)", "equivalent_wavevectors": 4, "frequency_cm-1": 27, "speed_km_per_s": 2.9, "lifetime_ps": 52, "percent_of_heat": 3.3}, {"branch": 1, "at": "q = (1/3, 0, 0)", "equivalent_wavevectors": 2, "frequency_cm-1": 15, "speed_km_per_s": 2.6, "lifetime_ps": 120, "percent_of_heat": 3.1}, {"branch": 3, "at": "q = (0, 0, 1/5)", "equivalent_wavevectors": 2, "frequency_cm-1": 30, "speed_km_per_s": 5.4, "lifetime_ps": 28, "percent_of_heat": 2.8}], "heat_capacity_weighted_anharmonic_linewidth_percent_of_frequency": 2.1, "cubic_forces_at_classical_thermal_displacements_percent_of_harmonic": 19, "four_phonon_percent_of_heat_carrying_phonons_scattering": 6, "tunnelling_percent_of_conductivity": 9}, "ground_state": {"method": "r²SCAN+rVV10", "program": "dft", "energy_above_hull_meV_per_atom": 0, "magnetic_order": "none"}, "notes_on_the_results": {"notes": ["The conductivity would be 6% higher without four-phonon scattering, and unchanged in the relaxation-time approximation.", "Our own correction for the longest sound waves, which phono3py's mesh samples poorly, gives 18% of the conductivity.", "The grains' walls are taken to scatter every phonon. The conductivity in grains includes 0.23 W/(m K) of tunnelling, which was calculated again with the walls' scattering added to the modes' widths. The values by axis within one grain include tunnelling.", "Tunnelling isn't calculated again for the mean values without four-phonon scattering and with one isotope of each element, but is held at 0.23 W/(m K).", "By the fitted force constants, the lowest optical mode at Γ is 54 cm⁻¹, moving the atoms mostly along a, with 72% of its kinetic energy on Sr (42% on Sr2 and 30% on Sr1) and 23% on P (16% on P2); and the lowest mode of the waves that double the cell, at q = (0, 0, 1/2), is 34 cm⁻¹, moving the atoms mostly along a, with 72% of its kinetic energy on Sr (47% on Sr2 and 25% on Sr1) and 22% on P (15% on P2). Under 40 cm⁻¹ the fit can be off by tens of cm⁻¹, and can hide a weak instability. A mode can be low because its atoms are heavy, so these shares needn't show which atom is held most loosely.", "A separate calculation of its harmonic spectrum, by frozen waves, found no imaginary mode at its own wavevectors.", "The remaining notes are on the crystal's structure and ground state.", "Learned potentials relaxed some other structures of this formula and put them higher, and DFT didn't calculate them, so one may still be lower."]}, "run_times": {"this_property": ["Drawing of randomly displaced supercells: 2 s on 4 vCPUs (Intel Xeon).", "r²SCAN+rVV10 single point, 54 runs: from 10 s (84 atoms, 3 k-points) to 91 s (140 atoms, 2×2×2 k-mesh) on 16 vCPUs (AMD EPYC), summing to 23 min.", "r²SCAN DFPT permittivity and Born charges with their ground state (28 atoms, 45 k-points, further k-points of its own for the field's response): 1.9 min on 16 vCPUs (AMD EPYC).", "phono3py and FourPhonon, phonon Boltzmann transport with three-phonon scattering and randomly sampled four-phonon processes, after a fit of force constants to given forces (28 atoms, 210 three-phonon q-points): 11 min on 16 vCPUs (AMD EPYC).", "Together these used 9.5 vCPU-hours."]}}